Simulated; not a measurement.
{"formula": "PbLa3I3", "space_group": "I4_132", "property": "plasma frequency and Fermi velocity", "method": {"name": "r²SCAN+rVV10", "program": "The DFT code and BoltzTraP2 26.3.1", "known_error": "In our tests on 28 metals, its plasma frequencies missed the measured ones by 13% in the median and were mostly too high, most of all in the magnets Fe and FeSn, at 1.7 and 2.6 times the measured."}, "notes": ["BoltzTraP2 interpolated the bands from 70 irreducible k-points. The sums over the Fermi surface are at 300 K, without spin–orbit coupling. The plasma frequency is Drude's, unscreened. All electrons are taken to have one mean free path λ, which isn't calculated. Correlations that make electrons heavier are left out."], "structure": {"cell": {"a": 12.936}, "sites": [["Pb", "8a", 0.125, 0.125, 0.125], ["La", "24g", 0.125, 0.1184, 0.3684], ["I", "24h", 0.125, 0.3832, 0.8668]], "relaxed_in": "r²SCAN+rVV10", "starting_structure": "a measured one from the Crystallography Open Database"}, "values": {"plasma_frequency_eV": 1.64, "rms_fermi_velocity_1e5_m_per_s": 2.96, "resistivity_times_mean_free_path_1e-16_ohm_m2": 58.2}, "ground_state": {"method": "r²SCAN+rVV10", "program": "dft", "energy_above_hull_meV_per_atom": 0, "magnetic_order": "none"}, "notes_on_the_results": {"notes": ["On their own k-mesh, these sums have 0.45 states per eV and atom at the Fermi level."]}, "run_times": {"this_property": ["r²SCAN+rVV10 single point with band energies, 7 runs (28 atoms, 4×4×4 k-mesh): from 24 s (bands at 10 k-points) to 8.6 min (bands at 320 k-points) on 16 vCPUs, summing to 25 min.", "BoltzTraP2, band interpolation and Boltzmann transport, 4 runs (28 atoms): from 2 s (11 bands, 10 irreducible k-points) to 2 s (12 bands, 70 irreducible k-points) on 4 vCPUs (Intel Xeon), summing to 8 s.", "Together these used 6.6 vCPU-hours."]}}